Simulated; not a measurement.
{"formula": "Cd4ZnTe5", "space_group": "R3m", "property": "point defect", "of": {"defect": "Te vacancy", "site": ["Te", "3a", 0, 0, 0.1465]}, "method": {"name": "HSE06 supercell at one k-point, with the atoms held where r²SCAN+rVV10 left them after a search in PBEsol, and corrected for its size", "program": "VASP 6.6.1, with our DFT code for the band gap and the permittivities, and pydefect 0.10.1 for the correction", "known_error": "Seven anion vacancies' levels were 0.5 eV from measured ones on average."}, "notes": ["Only the nearest neighbours are listed, so longer bonds may be left out.", "The remaining notes are on the crystal's structure and ground state.", "Without spin–orbit coupling, a narrow gap in r²SCAN+rVV10 of a compound of Sb, Te, Hg or Tl can be too wide as well as too narrow.", "With spin–orbit coupling a gap in r²SCAN+rVV10 is usually too narrow, so it needn't be nearer the real one than the gap without."], "caution": "Some of these results are doubtful; see the notes after them.", "structure": {"cell": {"a": 4.543, "c": 55.94}, "sites": [["Cd", "3a", 0, 0, 0], ["Cd", "3a", 0, 0, 0.1969], ["Cd", "3a", 0, 0, 0.4015], ["Cd", "3a", 0, 0, 0.5985], ["Zn", "3a", 0, 0, 0.7997], ["Te", "3a", 0, 0, 0.1465], ["Te", "3a", 0, 0, 0.3512], ["Te", "3a", 0, 0, 0.5482], ["Te", "3a", 0, 0, 0.7526], ["Te", "3a", 0, 0, 0.9497]], "relaxed_in": "r²SCAN+rVV10", "starting_structure": "a calculated one from the Alexandria database"}, "values": {"host_band_gap_eV": 1.57, "stable_charges": [2, 0], "further_charges_may_be_stable": true, "transition_levels": [{"charges": "+2/0", "above_valence_band_eV": 1.04, "below_conduction_band_eV": 0.53}]}, "ground_state": {"method": "r²SCAN+rVV10", "program": "our DFT code", "energy_above_hull_meV_per_atom": 14, "magnetic_order": "none"}, "notes_on_the_results": {"notes": ["Charges from +2 to −2 were calculated, in a supercell of 70 atoms whose images lie 12.0 Å apart. There, at one mean-value k-point, away from Γ, VASP relaxed 17 defect structures with PBEsol, and then, with r²SCAN+rVV10, the best at each charge that the defect held. A relaxation stops, often at its first step in the second functional, once it is predicted to gain under 4 meV more in the first or 8 meV in the second, and that gain is counted. One that runs out of steps may have up to 50 meV left. The size correction (after Kumagai and Oba) uses a static permittivity of 10.5 to 10.7 by axis. Of three sites it is on the one that is lowest at a charge of +2, by 0.09 and 0.09 eV in PBEsol. Its other charges were started only there, and on another site its levels may differ. Of the five sites that Te has, only three were calculated.", "VASP then ran HSE06 on six of the defect's structures and on the perfect cell, with the atoms held. Those are the states that were stable in r²SCAN or might become so, and the hybrid hasn't tested any other charge. The valence-band top is the perfect cell's highest level, moved by r²SCAN's step from its k-point to the true top, and the gap of 1.6 eV is HSE06's by our DFT code. These values leave out spin–orbit coupling, which narrows the ground state's gap by 0.26 eV.", "As the Fermi level rises through the gap, the defect's charge seems to go from +2 to 0. (+2/0) lies 1.04 eV above the valence-band top and 0.53 eV below the conduction-band bottom. It takes more than one electron at once (negative U), and there the charge +1 lies 0.47 eV higher by a hydrogen-like estimate. No negative state was found to be stable in the gap (though the crossing (0/−1) lies only 0.20 eV inside the conduction band).", "Counting from the valence-band top, the study from r²SCAN+rVV10's energies, in the same gap, has (+2/0) at 0.82 eV; (0/−1) at 1.56 eV.", "At a charge of +2, its 3 nearest Zn (at first 2.73 Å away) move about 0.8 Å outwards, and its nearest Cd (at first 2.82 Å away) moves about 0.75 Å outwards. At a charge of 0, one Cd atom nearby moves 1.4 Å towards the site, and then has 1 Zn at 2.61 Å and 2 Te at 3.00 Å.", "The study in r²SCAN has these doubts, which the hybrid hasn't tested. A separate search, for the crystal's doping limits, found this defect lower, with a formation energy at the valence-band top of 2.95 eV at a charge of −1 and 4.29 eV at −2, though perhaps on another site. So a stable charge or a level may be missing or wrong here."]}, "run_times": {"this_property": ["Our DFT code, r²SCAN single point, 2 runs (10 atoms): 5 s (25 k-points) and 25 s (128 k-points) on 4 vCPUs.", "Our DFT code, r²SCAN single point with band energies (10 atoms, 25 k-points, bands at 35 k-points): 5 s on 16 vCPUs (AMD EPYC).", "Our DFT code, r²SCAN single point with band energies, 2 runs (10 atoms): 9 s (64 k-points, bands at 4 k-points) and 12 s (25 k-points, bands at 7 k-points) on 4 vCPUs (Intel Xeon 6975P-C).", "Our DFT code, HSE06 single point with band energies (10 atoms, 49 k-points, bands at 1 k-point): 85 s on 16 vCPUs (AMD EPYC).", "Our DFT code, r²SCAN DFPT Γ-point phonons, permittivity and Born charges with their ground state (10 atoms, 100 k-points, 200-point k-mesh for the density and further k-points of its own for the field's response): 9 s on one H100 GPU.", "pydefect, finite-size charge corrections, 25 runs: 2 to 4 s each on 4 vCPUs (AMD EPYC), summing to 71 s.", "Its runs, timed or not, include those on the perfect crystal, and the semilocal search for the defect's structures."]}}